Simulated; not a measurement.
{"formula": "Ag5(PO4)F2", "space_group": "Amm2", "property": "elastic stiffness", "method": {"name": "r²SCAN, from the stresses under strains of about 1% with the atoms relaxed, at 0 K", "program": "dft", "known_error": "In our tests of r²SCAN on semiconductors and insulators without moments, the bulk modulus was typically 6% from the measured one (167 crystals), and the shear modulus 4%, mostly too high (57)."}, "notes": ["The constants are the independent ones, in Voigt's notation, with x along a and y in the plane of a and b.", "The remaining notes are on the crystal's structure and ground state.", "r²SCAN puts Cu's and Ag's filled d levels too high, so such a compound's gap is typically 0.8 to 1.5 eV too narrow, and can close."], "caution": "The crystal's structure or ground state is in some doubt; see the notes after the results.", "structure": {"cell": {"a": 6.813, "b": 8.849, "c": 5.519}, "sites": [["Ag", "2a", 0, 0, 0], ["Ag", "8f", 0.2594, 0.1649, 0.3934], ["P", "2b", 0.5, 0, 0.8863], ["O", "4c", 0.3182, 0, 0.0546], ["O", "4e", 0.5, 0.1438, 0.7273], ["F", "4d", 0, 0.1886, 0.6669]], "relaxed_in": "r²SCAN", "starting_structure": "a calculated one, made by putting other elements into a structure from the Materials Project or the Crystallography Open Database and relaxing it with the learned potential PET-OMat"}, "values": {"bulk_modulus_GPa": null, "shear_modulus_GPa": null, "young_modulus_GPa": null, "poisson_ratio": null, "elastically_stable": false, "elastic_constants_GPa": {"C11": 135, "C12": 61.8, "C13": 74.4, "C22": 76.8, "C23": 58.8, "C33": 98.2, "C44": 12.8, "C55": 6.7, "C66": -21.3}, "density_g_per_cm3": 6.71}, "ground_state": {"method": "r²SCAN", "program": "dft", "energy_above_hull_meV_per_atom": 22, "magnetic_order": "none"}, "notes_on_the_results": {"notes": ["The crystal is mechanically unstable, and has no moduli: the strain ε₆ lowers its energy.", "The remaining notes are on the crystal's structure and ground state.", "The crystal's relaxation moved far from the starting structure."]}, "run_times": {"this_property": ["r²SCAN relaxation in a fixed cell for the elastic constants, 7 runs (12 atoms, 1,690 k-points): from 2.1 min (3 steps) to 10 min (13 steps) on 16 vCPUs (AMD EPYC), summing to 46 min.", "r²SCAN single point for the elastic constants (12 atoms, 1,690 k-points): 58 s on 16 vCPUs (Intel Xeon).", "Together these used 12 vCPU-hours."]}}